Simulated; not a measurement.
{"formula": "KCeCl5", "space_group": "C2/c", "property": "effective masses", "method": {"name": "r²SCAN+rVV10 without spin–orbit coupling or phonons, as the bare bands' conductivity masses, averaged over each edge's carriers at 300 K", "program": "The DFT code and BoltzTraP2 26.3.1"}, "notes": ["A carrier's mass is the harmonic mean over directions.", "The distance to the next band is the least at one k-point, among the states within 0.1 eV of the edge.", "Values are capped at 50 mₑ. A heavier mass is only rough, and the interpolation's noise can make it far too light.", "Coordinates of k are in the reciprocal axes of the conventional cell.", "The remaining notes are on the crystal's structure and ground state.", "The gap of a halide in r²SCAN+rVV10 is typically 25 to 35% too narrow, by our tests."], "caution": "Some of these results are doubtful; see the notes after them.", "values": {"electron_mass_mₑ": "over 50", "electron_masses_by_direction_mₑ": {"along c": "over 50", "along b": "over 50", "normal to the bc plane": "over 50"}, "electron_density_of_states_mass_mₑ": "over 50", "conduction_bottom_at": "Γ", "distance_to_the_next_conduction_band_eV": 0.0, "hole_mass_mₑ": 6.2, "hole_masses_by_direction_mₑ": {"along b": 4.0, "at 4° from a": 5.4, "at 4° from the normal to the ab plane": 22}, "hole_density_of_states_mass_mₑ": 8.4, "effective_density_of_valence_states_at_300_K_per_cm3": 6.1e+20, "valence_top_at": "zone-boundary point k = (0.5, 0.5, 0)", "distance_to_the_next_valence_band_eV": 0.01}, "structure": {"cell": {"a": 11.513, "b": 7.424, "c": 10.921, "beta": 114.11}, "sites": [["K", "4e", 0, 0.4932, 0.25], ["Ce", "4a", 0, 0, 0], ["Cl", "4e", 0, 0.0509, 0.25], ["Cl", "8f", 0.1093, 0.3114, 1.0283], ["Cl", "8f", 0.2127, 0.16, 0.6247]], "relaxed_in": "r²SCAN+rVV10", "starting_structure": "a calculated one from the Alexandria database"}, "ground_state": {"method": "r²SCAN+rVV10", "program": "dft", "energy_above_hull_meV_per_atom": 53, "magnetic_order": "none"}, "notes_on_the_results": {"notes": ["The conduction band comes within 0.02 eV of its bottom at the zone-boundary point k = (0.5, 0.5, 0) too.", "Electrons, whose edge lies at Γ: 87 mₑ along c, 5300 along b and 7300 normal to the bc plane, with a harmonic mean of 250. Their band comes within 0.02 eV of that edge at the zone-boundary point k = (0.5, 0.5, 0), where the gap counts as direct. Their density-of-states mass, with all bands and valleys, is 51 mₑ. Two bands meet at the edge, to within 5 meV.", "The conduction band may be cerium's 4f, which r²SCAN misplaces.", "The remaining notes are on the crystal's structure and ground state.", "The crystal's relaxation moved far from the starting structure."], "on_the_method": {"known_error": "We have no test on bands as narrow as its electrons' and holes', whose masses depend strongly on the functional, and whose real carriers often hop as small polarons."}}, "run_times": {"this_property": ["r²SCAN+rVV10 single point with band energies, 5 runs (14 atoms, 30 k-points): from 11 s (bands at 44 k-points) to 51 s (bands at 287 k-points) on 16 vCPUs (Intel Xeon), summing to 2.6 min.", "BoltzTraP2, band interpolation and Boltzmann transport (14 atoms, 19 bands, 363 irreducible k-points): 6 s on 4 vCPUs (AMD EPYC).", "Together these used 42 vCPU-minutes."]}}